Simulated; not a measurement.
{"step": "CH3CH2CH2* → CH3CHCH2* + H*", "face": "Pt(111)", "about": "Part of a network of reactions for the thermal atomic layer deposition of Pt on itself. The slab was cut from the crystal at rev-vdW-DF2's lattice (a = 3.954 Å), and is 6.8 Å thick, with its lowest 50% of atoms held. In rev-vdW-DF2's tests of this slab with Cl, CO and an adatom, a finer k-mesh than the energies' moved an energy of adsorption by up to 0.02 eV (1.5%), a wider cell (where the site was the same) by 0.03 eV (1.7%), and more held layers by 0.04 eV (2.7%), where the percentages are of those energies' mean size.", "method": "Plane-wave PAW DFT in our DFT code. rev-vdW-DF2 made the structures and vibrations, from starts that learned potentials proposed, and r²SCAN+rVV10, optB88-vdW and RPBE are single points on those structures. optB88-vdW is close kin to rev-vdW-DF2, so their agreement shows little, and RPBE has no dispersion, so it binds large fragments too weakly. A star marks what is adsorbed. Each fragment is alone in its cell on a clean face, where a film that grows is crowded and rough. Energies are electronic, with no zero-point energy unless they say so. The slab is Pt76, with its lowest 38 atoms held, in a cell of 1.29 nm² by 25 Å, with a dipole correction. Its k-mesh is 2×2 shifted for structures and 3×3 shifted for energies, which are extrapolated from a Gaussian smearing of 0.2 eV. Each energy had a search for lower electronic states. rev-vdW-DF2's also tested for a magnet, and the other methods have spin only where it found one. Wavenumbers are with the slab held still, so by the reduced mass the stretch of a bond to one of its atoms is too low, by up to about half where that atom is much the lighter. Reactants and products are each at their lowest found, and apart, from runs that aren't among those timed here. Atoms count as bonded within 1.22 times the sum of their covalent radii plus 0.1 Å, and hollows of different stacking aren't told apart.", "search": "The learned potential PET-MAD began 18 scans and 40 guesses with the bonds half made, and refined the lowest, which it also tried at 24 other places. Another learned potential climbed from 32 copies of the lowest tops. DFT tried 3 of the lowest paths, and a lower one may exist. Moves between sites and conformers are taken to be faster than the step. One calculator jumped between all these structures, which is the likely cause of any warning on its trajectory's energy.", "known_errors": ["Against 15 barriers of small molecules on Ru, Rh, Ir and NiAl, derived from measurements (three are those of functionals that match molecular beams, one of them RPBE), the mean absolute error was 0.41 eV (46% of the mean size) in rev-vdW-DF2, 0.50 (55%) in r²SCAN+rVV10, 0.35 (39%) in optB88-vdW and 0.16 (18%) in RPBE. On average rev-vdW-DF2 put the 7 from the gas 0.56 eV (77%) too low, the 5 splittings on the surface 0.29 eV (31%) too low and the 3 recombinations 0.28 eV (22%) too high. In rev-vdW-DF2, 29 differences between them of over 0.2 eV (0.87 on average) were 58% off, and 86% had the right sign. So rev-vdW-DF2 missed our pass mark (0.2 eV and 25%, with differences under 50% off and 85% right in sign). RPBE met it. Trends between faces are barely tested. No measured case had a halogen, a precursor or a large ligand, or was on Mo or a silicide.", "A random 162 steps were searched again on PET-MAD alone, about three times as hard and from another seed. In rev-vdW-DF2 its top was over 0.1 eV lower (about 14% of a typical barrier) in 24, and that much higher in 11. Only 10 of the lower ones were converged saddles that lead to the products, and those were at most 0.5 eV lower.", "As a test of the program alone, VASP made r²SCAN+rVV10 single points on the same structures for 1099 steps of smaller fragments without spin. Its barriers differed from our DFT code's by a mean 0.004 eV (0.6% of their mean size), and by at most 0.03."], "outcome": "The top is a saddle that was converged on DFT's forces, with a negative curvature along its mode. DFT relaxations from its two sides gave the structures before and after it. Those could stop at 0.05 eV/Å, so either may be a shelf and no true minimum.", "top_above_the_reactants_eV": {"rev-vdW-DF2": 0.57, "r²SCAN+rVV10": 0.51, "optB88-vdW": 0.68, "RPBE": 0.78, "range": "0.27 eV, 43% of their mean size (0.17 eV without RPBE)"}, "reaction_energy_eV": {"rev-vdW-DF2": -0.37, "r²SCAN+rVV10": -0.51, "optB88-vdW": -0.26, "RPBE": -0.13, "range": "0.38 eV, 120% of their mean size (0.25 eV without RPBE)", "signs": "agree"}, "rates": {"about": "By transition-state theory, at kT/h over the highest in free energy of the top and the two sides, with no tunnelling, diffusion or count of equivalent paths. Where two fragments meet, a constant is per site, and is to be multiplied by both coverages. The adsorbate's atoms vibrate harmonically on a rigid slab, with imaginary modes and those under 50 cm⁻¹ raised to that, which understates the entropy of what is loosely bound.", "°C": [200, 300, 400], "forward": {"rev-vdW-DF2_zero_point_change_to_the_top_eV": -0.12, "rev-vdW-DF2_prefactor_over_the_top_at_300_°C_per_s": "3.9e+12", "log10_rate_constant_per_s": {"rev-vdW-DF2": [7.7, 8.6, 9.3], "r²SCAN+rVV10": [8.3, 9.1, 9.7], "optB88-vdW": [6.5, 7.6, 8.4], "RPBE": [5.5, 6.8, 7.7], "range": [2.8, 2.3, 2.0], "range_without_RPBE": [1.8, 1.5, 1.3]}}, "backward": {"rev-vdW-DF2_zero_point_change_to_the_top_eV": 0.02, "rev-vdW-DF2_prefactor_over_the_top_at_300_°C_per_s": "2.0e+13", "log10_rate_constant_per_s": {"rev-vdW-DF2": [3.0, 4.9, 6.2], "r²SCAN+rVV10": [2.2, 4.1, 5.5], "optB88-vdW": [3.1, 4.9, 6.2], "RPBE": [3.4, 5.2, 6.4], "range": [1.2, 1.1, 0.9], "range_without_RPBE": [0.9, 0.8, 0.7]}}}, "in_rev-vdW-DF2": {"apart": {"CH3CH2CH2*": "C to 1 Pt", "CH3CHCH2*": "C to 1 Pt (×2)", "H*": "H to 3 Pt"}, "along_the_path": {"before": {"eV_against_the_top_on_the_structures_mesh": -0.58, "parting_C4–H6_Å": 1.11, "bonded": "C to 1 Pt"}, "top": {"eV_against_the_top_on_the_structures_mesh": 0.0, "parting_C4–H6_Å": 1.53, "bonded": "C to 1 Pt (×2); H to 1 Pt"}, "after": {"eV_against_the_top_on_the_structures_mesh": -0.91, "parting_C4–H6_Å": 4.02, "bonded": "C to 1 Pt (×2); H to 3 Pt"}}, "at_the_top": {"bonds_to_the_slab_Å": {"C1–Pt(s)": [2.09], "C4–Pt(s)": [2.37], "H6–Pt(s)": [1.6]}, "own_bonds_Å": {"C1–C4": 1.5, "C4–C7": 1.51}, "bader_charge_e": 0.21, "bader_charges_e": {"C1": -0.05, "C4": -0.05, "C7": 0.03}, "work_function_eV": {"clean": 5.95, "with_it": 5.14}, "d_band_centre_of_the_bonded_atoms_when_clean_eV": -2.18, "largest_move_of_a_slab_atom_Å": 0.16, "wavenumbers_cm-1": "761i 63 96 121 158 247 322 392 416 560 708 850 958 982 1044 1090 1122 1179 1285 1356 1392 1417 1426 2070 2914 2921 2948 2974 3017 3022", "structure_Å": "C1 0.00 0.00 2.16; H2 -0.79 -0.65 2.56; H3 -0.08 1.02 2.56; C4 1.35 -0.61 2.42; H5 1.98 0.11 2.96; H6 2.64 -0.54 1.59; C7 1.37 -1.97 3.08; H8 0.68 -2.67 2.58; H9 2.37 -2.42 3.10; H10 1.03 -1.85 4.13; Pt(s) -0.50 0.22 0.15; Pt(s) 2.02 -0.88 0.16"}}, "run_times": ["a search for a fragment's poses with the learned potential PET-MAD (86 atoms): 351 s on 16 vCPUs (AMD EPYC).", "a search for a step's saddles with the learned potential PET-MAD (86 atoms): 710 s on 16 vCPUs (AMD EPYC).", "rev-vdW-DF2 search for a saddle and its ends in our DFT code, with the learned potential PET-MAD choosing the steps (86 atoms): 2,266 s on 16 vCPUs (Intel Xeon).", "rev-vdW-DF2 relaxation of a slab in our DFT code (76 atoms): 85 s on 16 vCPUs (Intel Xeon).", "rev-vdW-DF2 single point on a slab in our DFT code, with a search for lower electronic states, 3 runs (76 to 86 atoms): 26 to 1,713 s each on 16 vCPUs (AMD EPYC, Intel Xeon).", "r²SCAN+rVV10 single point on a slab in our DFT code, with a search for lower electronic states, 2 runs (76 to 86 atoms): 201 to 306 s each on 16 vCPUs (AMD EPYC).", "optB88-vdW single point on a slab in our DFT code, with a search for lower electronic states, 2 runs (76 to 86 atoms): 106 to 183 s each on 16 vCPUs (AMD EPYC).", "RPBE single point on a slab in our DFT code, with a search for lower electronic states, 2 runs (76 to 86 atoms): 76 to 88 s each on 16 vCPUs (Intel Xeon).", "searches for saddles and their ends with a learned potential, and not DFT (86 atoms): 28 s on one shared H100.", "rev-vdW-DF2 force constants of an adsorbate by finite differences in our DFT code, 2 runs (86 atoms): 972 to 1,009 s each on 16 vCPUs (AMD EPYC)."]}